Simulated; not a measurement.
{"material": "amorphous Si₂N₂O", "defect": "Cd in place of Si", "method": "These results are calculated by density functional theory, in the hybrid HSE06 unless a key names another functional. The film is modelled by 6 periodic cells, with no surface, which were chosen from 32 for a low energy, a wide gap and few dangling bonds. First the learned potential PET-MAD-S 1.6 quenched 1 from the melt at about 60 K/ps, with springs to keep hot anions from pairing; learned NEP potentials quenched 5 from the melt at about 4 K/ps and a chosen density, with springs against gas molecules, and the learned PET-MAD-S 1.6 annealed those. r²SCAN then aged each by keeping whichever of over 100 local disturbances lowered it, and r²SCAN+rVV10 relaxed it to zero stress. Plain r²SCAN then relaxed its atoms once more. Each site is a random Si atom of a cell. The film only relaxes about the defect, and isn't melted or annealed with it, so an impurity that was there during growth may be bonded otherwise. Our plane-wave PAW DFT code relaxed each charge at fixed volume and spin, first in r²SCAN (500 eV) from distorted starts and from the neighbouring charges' structures, and then in HSE06 (450 eV) from the best of those, at the k-point (¼, ¼, ¼), with Γ too for the band edges. Spin–orbit coupling and zero-point motion are left out. Charged cells have Kumagai and Oba's correction, and vertical levels that of Gake et al., both in our own code, with the film's dielectric constants from perturbation theory in r²SCAN, at Γ in one to three of its cells. A carrier that is trapped away from the defect gets a point charge of its own, even in a neutral cell. Where such a neutral has one pair and no spin, the defect's point charge is shifted by the dipole of the ions' moves. With a distant carrier the correction is rough, and can be off by more than the error stated below.", "known_error": "In our tests, mostly on vacancies, H and main-group guests in oxides and nitrides, a site's thermodynamic level in HSE06 moved by 0.05 eV in VASP at the same structures (root mean square), by 0.2 in a cell four times as large, and by 0.2 with 60% more starts, which moved a mean of six sites by 0.1. Most hardly moved, and a few by 1 eV or more. Those starts moved HSE06's vertical levels by 0.4 eV, and formation energies in both HSE06 and r²SCAN by 0.2, apart from two sites in Si₃N₄. Where we compared them, HSE06's gaps of such cells lay from about 1.5 eV under measured ones (SiO₂ and AlN) to about 1 over (Nb₂O₅), so whether a level near an edge is in a real film's gap isn't settled.", "check_against_measurements": "We found no measured level of an identified defect in an amorphous nitride. In HSE06, eleven vertical levels in amorphous oxides were 0.9 eV from measured absorption, photoemission and detrapping energies (root mean square), which misses our bar of 0.6, though an absorption also has the attraction that these leave out. The error in a change was 1.2 eV, against 2.1 for predicting none. HSE06's thermodynamic levels in two silicate glasses failed against redox potentials in melts: under 80% of pairs were in order, and changes were worse than predicting none. A melt compensates each charge and these cells don't, and the errors follow the defect's charge, by about 1 eV for each unit.", "definitions": "A level is the Fermi level at which two relaxed charges are equal in energy, whatever barrier lies between them. A vertical level keeps the atoms of its first charge, and has no attraction between electron and hole. Each method's edges are its own highest filled and lowest empty levels of the same cell with nothing added. They can be tail states, and they and the film's own traps can lie on the miscoordinated atoms that a fast quench leaves. U is the level at which a charge gains an electron less that at which it loses one. It is given only at sites where every carrier is on or beside the defect, and the spin on the Cd changes in both steps with no bond between anions made or broken, so its mean needn't be the difference of the mean levels. A carrier counts as spread if under about half of it lies in a sphere of 15 atoms' volume. So small a cell can't hold a shallow, hydrogen-like state. A state with no unpaired electron is spin-restricted. Some vertical levels' final states were also tried with two unpaired electrons, of parallel or opposed spins, and the lowest that is on or beside the defect counts. Each method has its own state of each charge, which is the lowest that it found before any correction, except that one with a spread carrier has to be 0.7 eV lower to count, and one with a carrier trapped elsewhere 0.5 eV. Charges that weren't tried can be lower, as the film itself can trap further carriers. A bond is any contact within 0.45 Å of the covalent radii's sum that no third atom bridges at over 80°. But two cations, or two anions, that have two N or O neighbours in common count as bonded only if they share a filled orbital near the gap. Formation energies have the Fermi level at the method's own valence edge, and exchange atoms with hcp Cd and Si. They leave out what the glass itself gained, where undoing the defect shows a gain. If the Cd held all the change, its formal valence would be the charge plus 4. An atom's spin or share is that in its Voronoi cell. Where a state lists contacts between the film's cations, two that have an N or O neighbour in common appear only if they share a filled orbital near the gap. A real bond can be missing from that list.", "charges_tried": ["0", "−1", "−2"], "site": "6 of 6", "place_angstrom": [4.08, 7.1, 0.64], "bonds_of_the_Si_that_was_there_in_r2scan": "O at 1.65, N at 1.69, N at 1.71, N at 1.74 Å", "the_host_cells_atoms_by_number_of_bonds_in_r2scan": {"N": {"3": 44}, "O": {"2": 20, "3": 2}, "Si": {"4": 42, "5": 2}}, "structure_before_relaxing_made_from_the_r2scan_host": {"lattice_angstrom": [[10.602, 0.083, -0.054], [0.084, 11.062, -0.032], [-0.054, -0.032, 10.816]], "positions_angstrom": {"N1": [1.18, 4.73, 6.43], "N2": [1.58, 5.72, 3.87], "N3": [7.95, 3.45, 2.6], "N4": [6.39, 2.63, 0.89], "N5": [0.71, 10.54, 4.69], "N6": [7.68, 6.04, 6.36], "N7": [5.09, 1.87, 3.32], "N8": [0.5, 0.35, 10.41], "N9": [1.75, 10.67, 7.6], "N10": [3.73, 3.99, 5.15], "N11": [10.57, 3.55, 3.62], "N12": [10.17, 7.51, 6.52], "N13": [0.47, 1.92, 6.33], "N14": [1.13, 6.64, 10.46], "N15": [5.77, 1.3, 9.47], "N16": [9.42, 2.08, 1.14], "N17": [5.32, 9.5, 9.59], "N18": [10.58, 5.58, 1.64], "N19": [3.13, 9.51, 5.32], "N20": [6.38, 7.42, 2.72], "N21": [7.07, 0.59, 7.64], "N22": [2.62, 10.17, 10.61], "N23": [6.09, 7.38, 8.45], "N24": [8.04, 8.15, 4.47], "N25": [5.72, 9.97, 3.44], "N26": [0.22, 8.9, 9.09], "N27": [7.38, 8.5, 0.16], "N28": [8.34, 10.9, 10.56], "N29": [8.08, 9.09, 7.98], "N30": [3.73, 8.57, 7.42], "N31": [8.54, 4.3, 10.58], "N32": [3.04, 10.73, 2.77], "N33": [9.77, 10.49, 6.89], "N34": [2.86, 6.34, 1.61], "N35": [1.71, 4.02, 0.22], "N36": [4.87, 0.29, 1.04], "N37": [4.46, 8.61, 1.33], "N38": [9.27, 6.07, 4.09], "N39": [8.59, 10.11, 2.65], "N40": [3.58, 7.42, 9.87], "N41": [3.68, 2.65, 10.72], "N42": [8.71, 1.93, 9.42], "N43": [9.44, 1.37, 3.97], "N44": [8.12, 6.32, 1.61], "O45": [0.46, 10.69, 2.09], "O46": [4.87, 2.58, 7.28], "O47": [5.35, 7.4, 5.78], "O48": [2.03, 2.79, 8.4], "O49": [5.41, 4.29, 3.02], "O50": [7.57, 10.56, 5.29], "O51": [3.0, 5.02, 9.05], "O52": [4.33, 0.14, 7.2], "O53": [5.16, 5.25, 7.16], "O54": [7.67, 3.92, 7.96], "O55": [6.46, 3.69, 5.6], "O56": [5.51, 6.3, 0.45], "O57": [1.63, 7.01, 8.02], "O58": [2.65, 6.65, 5.86], "O59": [9.03, 3.58, 5.77], "O60": [1.61, 8.43, 3.27], "O61": [1.81, 1.58, 1.53], "O62": [2.93, 3.52, 2.62], "O63": [3.9, 7.56, 3.81], "O64": [10.26, 3.92, 8.35], "O65": [10.0, 8.79, 0.72], "O66": [9.3, 6.73, 10.06], "Si67": [0.99, 6.46, 6.71], "Si68": [0.83, 3.27, 7.41], "Si69": [1.46, 5.56, 0.87], "Si70": [4.6, 0.22, 2.77], "Si71": [0.49, 0.11, 6.39], "Si72": [4.19, 3.35, 3.59], "Si73": [10.58, 5.25, 3.33], "Si74": [7.97, 6.9, 3.22], "Si75": [5.02, 3.87, 6.34], "Si76": [5.09, 8.48, 2.91], "Si77": [1.33, 10.3, 9.33], "Si78": [2.56, 2.9, 1.18], "Si79": [10.09, 2.6, 5.0], "Si80": [8.82, 3.58, 9.04], "Si81": [7.42, 0.81, 9.34], "Si82": [8.55, 9.61, 0.88], "Si83": [2.66, 3.58, 9.68], "Si84": [7.76, 4.31, 6.38], "Si85": [2.15, 9.88, 3.95], "Si86": [10.47, 7.86, 10.28], "Si87": [4.6, 8.18, 8.77], "Si88": [8.03, 3.11, 0.84], "Si89": [3.24, 10.12, 6.94], "Si90": [9.8, 8.94, 7.67], "Si91": [5.43, 1.14, 7.81], "Si92": [4.38, 9.95, 0.17], "Si93": [2.38, 5.04, 5.22], "Si94": [8.05, 10.49, 6.83], "Si95": [1.72, 11.09, 1.07], "Si96": [9.41, 2.57, 2.75], "Si97": [3.81, 7.97, 5.78], "Si98": [6.9, 8.67, 9.28], "Si99": [6.31, 2.99, 2.57], "Si100": [2.34, 6.48, 9.31], "Si101": [8.84, 7.02, 5.48], "Si102": [10.1, 10.91, 3.35], "Si103": [6.14, 6.57, 6.96], "Si104": [2.43, 7.05, 3.11], "Si105": [5.16, 1.74, 0.12], "Si106": [7.42, 9.69, 3.92], "Si107": [9.22, 5.72, 0.52], "Si108": [6.75, 7.16, 1.07], "Si109": [9.57, 1.02, 10.62], "Cd110": [4.08, 7.1, 0.64]}}, "gap_in_hse06_ev": 4.62, "gap_in_r2scan_ev": 3.67, "levels": [{"charges": "0/−1", "above_valence_edge_in_hse06_ev": 2.57, "below_conduction_edge_in_hse06_ev": 2.05, "above_valence_edge_in_r2scan_ev": 1.64, "notes_on_hse06": ["Here a carrier lies mainly on the film's atoms beyond the defect's first neighbours at charge 0, in a trap that the film has anyway or that the defect made."]}, {"charges": "−1/−2", "above_valence_edge_in_hse06_ev": 1.67, "below_conduction_edge_in_hse06_ev": 2.95, "above_valence_edge_in_r2scan_ev": 1.14, "notes_on_hse06": ["Here the spin changes on the atoms beside the Cd, and hardly on the Cd itself."]}, {"charges": "0/−2", "above_valence_edge_in_hse06_ev": 2.12, "below_conduction_edge_in_hse06_ev": 2.5, "above_valence_edge_in_r2scan_ev": 1.39, "notes_on_hse06": ["Here a carrier lies mainly on the film's atoms beyond the defect's first neighbours at charge 0, in a trap that the film has anyway or that the defect made."]}], "vertical_levels": [{"from_charge": "−1", "to_charge": "−2", "above_valence_edge_in_hse06_ev": 3.41, "below_conduction_edge_in_hse06_ev": 1.21}], "states_in_hse06": [{"charge": "0", "unpaired_electrons": 0, "carriers": "some trapped elsewhere in the film", "lowest_of_the_charges_tried_at_fermi_levels": "below 2.12 eV", "formation_energy_in_r2scan_ev": 6.68, "correction_included_in_hse06_ev": 0.01, "bonds_of_the_added_Cd": "O at 2.02, N at 2.08, O at 2.37 Å", "new_bonds_between_anions": ["N32–N37 at 1.54 Å"], "trapped_pairs": [{"what": "two holes, in a new bond", "mainly_on": [{"atom": "N32", "from_the_added_atom_angstrom": 5.3, "bonds": "N at 1.54, Si at 1.78, Si at 1.79 Å"}, {"atom": "N37", "from_the_added_atom_angstrom": 3.8, "bonds": "N at 1.54, Si at 1.75, Si at 1.84 Å"}]}], "other_minima": [{"uncorrected_energy_over_this_in_hse06_ev": 0.05, "unpaired_electrons": 0}, {"uncorrected_energy_over_this_in_hse06_ev": 1.39, "unpaired_electrons": 2}, {"uncorrected_energy_over_this_in_hse06_ev": 1.47, "unpaired_electrons": 2}], "unpaired_electrons_tried_in_either_method": [0, 2], "starts": {"HSE06": 6, "r²SCAN": 19}, "largest_force_ev_per_angstrom": 0.031, "relaxed_positions_of_atoms_that_moved_over_0.15_angstrom": {"N2": [1.46, 5.74, 4.05], "N5": [0.81, 10.6, 4.58], "N8": [0.33, 0.45, 10.19], "N14": [1.24, 6.85, 10.74], "N15": [5.65, 1.37, 9.41], "N20": [6.2, 7.29, 2.51], "N22": [2.45, 10.26, 10.48], "N25": [5.83, 9.88, 3.37], "N32": [3.3, 10.23, 2.66], "N34": [2.81, 6.04, 1.85], "N36": [4.77, 0.23, 0.92], "N37": [3.85, 9.09, 1.79], "N40": [3.69, 7.89, 10.1], "N41": [3.72, 2.81, 10.83], "N42": [8.47, 2.05, 9.56], "N44": [8.25, 6.53, 1.62], "O48": [2.15, 3.05, 8.44], "O49": [5.3, 4.16, 2.93], "O51": [3.24, 5.29, 9.53], "O56": [6.16, 6.09, -0.06], "O57": [1.69, 6.84, 8.27], "O61": [1.93, 1.44, 1.46], "O62": [2.8, 3.32, 2.73], "O64": [10.24, 3.78, 8.42], "Si67": [1.06, 6.46, 6.89], "Si70": [4.74, 0.1, 2.64], "Si72": [4.12, 3.22, 3.62], "Si77": [1.24, 10.32, 9.19], "Si83": [2.7, 3.78, 9.79], "Si85": [2.16, 9.71, 3.93], "Si92": [4.14, 9.72, 0.08], "Si95": [1.46, 11.17, 0.74], "Si100": [2.53, 6.8, 9.67], "Si108": [6.86, 7.13, 0.88], "Si109": [9.43, 1.07, 10.6], "Cd110": [4.6, 5.4, 1.03]}}, {"charge": "−1", "unpaired_electrons": 1, "carriers": "on or beside the defect", "formation_energy_in_r2scan_ev": 8.31, "correction_included_in_hse06_ev": 0.16, "bonds_of_the_added_Cd": "O at 2.03, N at 2.04, N at 2.23 Å", "atoms_with_most_spin": [{"atom": "N37", "spin": 0.51, "from_the_added_atom_angstrom": 2.7, "bonds": "Si at 1.67, Si at 1.72 Å"}, {"atom": "N32", "spin": 0.4, "from_the_added_atom_angstrom": 5.0, "bonds": "Si at 1.71, Si at 1.73 Å"}], "other_minima": [{"uncorrected_energy_over_this_in_hse06_ev": -0.2, "unpaired_electrons": 1, "carriers": "some trapped elsewhere in the film"}, {"uncorrected_energy_over_this_in_hse06_ev": 0.21, "unpaired_electrons": 1}], "unpaired_electrons_tried_in_either_method": [1], "starts": {"HSE06": 4, "r²SCAN": 11}, "largest_force_ev_per_angstrom": 0.018, "relaxed_positions_of_atoms_that_moved_over_0.15_angstrom": {"N2": [1.4, 5.82, 4.11], "N14": [1.2, 6.69, 10.63], "N20": [6.3, 7.31, 2.57], "N32": [3.15, 10.63, 2.8], "N34": [2.71, 6.01, 1.93], "N37": [4.22, 8.76, 1.46], "N44": [8.34, 6.59, 1.62], "O56": [6.24, 6.08, 0.02], "O57": [1.49, 6.83, 8.13], "O62": [2.86, 3.35, 2.71], "Si95": [1.58, 11.12, 0.86], "Si108": [6.92, 7.16, 0.93], "Cd110": [4.35, 6.21, 0.72]}}, {"charge": "−2", "unpaired_electrons": 0, "lowest_of_the_charges_tried_at_fermi_levels": "above 2.12 eV", "formation_energy_in_r2scan_ev": 9.46, "correction_included_in_hse06_ev": 0.7, "bonds_of_the_added_Cd": "O at 2.06, N at 2.07, N at 2.22, N at 2.33 Å", "other_minima": [{"uncorrected_energy_over_this_in_hse06_ev": 0.24, "unpaired_electrons": 0}], "unpaired_electrons_tried_in_either_method": [0], "starts": {"HSE06": 2, "r²SCAN": 9}, "largest_force_ev_per_angstrom": 0.019, "relaxed_positions_of_atoms_that_moved_over_0.15_angstrom": {"N2": [1.4, 5.82, 4.12], "N8": [0.29, 0.64, 9.77], "N14": [1.23, 6.73, 10.67], "N20": [6.35, 7.28, 2.65], "N22": [2.48, 10.22, 10.68], "N34": [2.73, 5.97, 1.95], "N40": [3.54, 7.6, 9.78], "N42": [8.39, 2.14, 9.69], "N44": [8.37, 6.66, 1.64], "O49": [5.31, 4.2, 2.91], "O51": [3.08, 5.09, 9.23], "O56": [6.24, 6.08, 0.07], "O57": [1.42, 6.75, 8.16], "O58": [2.69, 6.58, 5.99], "O61": [1.68, 1.5, 1.29], "O62": [2.82, 3.23, 2.7], "Si88": [8.05, 3.01, 0.69], "Si92": [4.3, 9.79, 0.16], "Si95": [2.0, 10.98, 1.4], "Si108": [6.91, 7.18, 0.97], "Cd110": [4.3, 6.41, 0.67]}}]}